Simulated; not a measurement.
{"material": "amorphous La₀.₈Be₀.₂O₁.₀₂N₀.₂₅ on monolayer WS₂", "family": "amorphous insulators on monolayer channels", "design": {"channel": "WS2", "host": "La", "guest": "Be", "share": 0.2, "nitrogen": 0.2}, "what": "one periodic stack of amorphous La₀.₈Be₀.₂O₁.₀₂N₀.₂₅ and monolayer WS₂, with two interfaces", "formula": "Be10La39W12H8N13O53S24", "method": "A stack is periodic, with one perfect trigonal prismatic sheet of 12 formula units between the two faces of a film of the insulator. The film was melted and quenched alone by the learned potential PET-MAD, with every mass set to 25 u, and four hydrogens on each face, which extra anions balance (two H₂O in an oxide). Restraints kept it within 21 Å, the anions apart, and each hydrogen on an anion near its face. That potential, with D3's dispersion, laid the sheet on the film and set the stack's height. Then r²SCAN+rVV10 relaxed its atoms for up to about eight steps at Γ, and r²SCAN at one other k-point lined up the sheet and the film's middle by the potentials at their atoms. The insulator's edges are medians over 6 cells of the glass alone, which PET-MAD quenched and r²SCAN relaxed. They are from PBE0 with 1/ε∞ of exact exchange, in one snapshot of PET-MAD's zero-point and 300 K vibrations. The sheet is cut from the 2H crystal, as r²SCAN+rVV10 relaxes that. Its edges are the free sheet's in HSE06, each moved as spin–orbit coupling moves r²SCAN's. The code is our DFT code, but for the crystal, the spin–orbit shifts and the glass's ε∞, which are VASP's.", "check_against_measurements": {"summary": "This method failed its check, against 20 barriers for holes by photoemission on MoS₂ and WS₂ of one or more layers. A change of insulator was 1.31 eV off (root mean square), where 0.5 was allowed and predicting no change gives 1.28. The values were 1.0 eV off, and the worst, one each of TiO₂ and ZnO, 2.5 eV. Three changes of channel on silica were 0.95 eV off, against 0.57. Six conduction edges by internal photoemission were from 0.4 eV too low to 1.4 eV too high. These figures are from before hydrogen was tethered to the anions in the melt. The channel's gap, which the barrier for electrons subtracts, is unchecked, as are the density, the permittivity and the bonds.", "properties": {}}, "caveats": ["The barriers rest on the dipoles of the film's faces, which the potential and the assumed amount of hydrogen set, and the standard errors leave that out. The potential feels no long-range field, and nothing keeps a film unpolarised. So a stack's barriers are for the film's middle, between faces whose own can differ by 2 eV. An insulator that is grown on a sheet may meet it quite differently, and its screening of the sheet's gap isn't included.", "A stack has a gap if r²SCAN gives it over 0.3 eV at its one k-point. The others are averaged in, and the mean is unsound if they are the majority.", "By our own rule, a cell is partly crystallised if its cations' strongest Bragg peak is over half a perfect crystal's. Glassy ones have 0.15 to 0.4 of it, and some lie between.", "The hybrid's gaps of these glasses can miss those of real films by about 2 eV either way. Silica's is 9.9 eV against a measured 8.9 (Afanas'ev and Stesmans, 2000).", "The quick quench leaves defects in some films, such as molecules of water, or silicon with under four anions."], "this_stack": {"electron_barrier_ev": null, "hole_barrier_ev": null, "r2scan_gap_at_one_k_point_ev": 0.037}, "mean_of_all_stacks": {"electron_barrier_ev": null, "hole_barrier_ev": null, "percent_with_a_gap": 6.25}, "partly_crystallised": false, "strongest_bragg_peak_of_the_cations": 0.227, "closest_pair_across_without_hydrogen": {"atoms": "S–O", "angstrom": 2.81}, "hydrogens_on_no_anion": 0, "oxygens_with_two_or_more_hydrogens": 0, "quench_ps": 15.6, "structure_from_learned_potential": {"lattice_angstrom": [[10.97, 0.0, 0.0], [-5.485, 9.5, 0.0], [0.0, 0.0, 25.467]], "sites_fractional": [["W", 0.1718, 0.6637, 0.0575], ["S", 0.8396, 0.3308, 0.9975], ["S", 0.8405, 0.333, 0.1194], ["W", 0.3404, 0.9993, 0.059], ["S", 0.0063, 0.6642, 0.9955], ["S", 0.0061, 0.6652, 0.1187], ["W", 0.175, 0.1656, 0.0587], ["S", 0.8419, 0.8342, 0.9948], ["S", 0.8405, 0.8312, 0.1176], ["W", 0.3376, 0.4956, 0.0561], ["S", 0.0086, 0.1654, 0.9979], ["S", 0.0059, 0.165, 0.1193], ["W", 0.5067, 0.8327, 0.0565], ["S", 0.1713, 0.4976, 0.9951], ["S", 0.1732, 0.4977, 0.1182], ["W", 0.5057, 0.3311, 0.0577], ["S", 0.1751, 0.0001, 0.9969], ["S", 0.1717, 0.997, 0.1198], ["W", 0.6753, 0.6656, 0.0554], ["S", 0.3395, 0.3297, 0.9956], ["S", 0.3406, 0.3338, 0.1194], ["W", 0.8392, 0.9979, 0.0577], ["S", 0.506, 0.6652, 0.9946], ["S", 0.5067, 0.6619, 0.1149], ["W", 0.6722, 0.1645, 0.0586], ["S", 0.3375, 0.8326, 0.9975], ["S", 0.3394, 0.8293, 0.1189], ["W", 0.8399, 0.4986, 0.0576], ["S", 0.5059, 0.1633, 0.9968], ["S", 0.5067, 0.1662, 0.1202], ["W", 0.0071, 0.8318, 0.057], ["S", 0.6727, 0.4962, 0.9955], ["S", 0.6739, 0.5006, 0.118], ["W", 0.0065, 0.3318, 0.0579], ["S", 0.6732, 0.0003, 0.9961], ["S", 0.6723, 0.9969, 0.1193], ["O", 0.4023, 0.3843, 0.5729], ["O", 0.6398, 0.3734, 0.7475], ["La", 0.0623, 0.4794, 0.421], ["N", 0.0038, 0.2352, 0.43], ["La", 0.1695, 0.6482, 0.2951], ["La", 0.9952, 0.4642, 0.8664], ["O", 0.3395, 0.6142, 0.6948], ["La", 0.7345, 0.0617, 0.7899], ["La", 0.9566, 0.2027, 0.3315], ["O", 0.2579, 0.9568, 0.4364], ["La", 0.996, 0.8248, 0.7774], ["O", 0.9378, 0.3037, 0.7894], ["La", 0.1243, 0.0787, 0.4078], ["La", 0.956, 0.3694, 0.5938], ["O", 0.5382, 0.4835, 0.6722], ["La", 0.8878, 0.8233, 0.2868], ["N", 0.571, 0.0863, 0.842], ["O", 0.6091, 0.8412, 0.3031], ["Be", 0.2627, 0.9431, 0.2858], ["O", 0.107, 0.8377, 0.2803], ["La", 0.727, 0.4013, 0.3423], ["O", 0.1033, 0.1553, 0.6046], ["O", 0.9501, 0.7044, 0.4403], ["O", 0.0053, 0.9097, 0.682], ["O", 0.7227, 0.3601, 0.8882], ["Be", 0.2802, 0.9127, 0.3829], ["O", 0.5628, 0.0349, 0.4286], ["O", 0.0919, 0.6626, 0.6967], ["La", 0.2706, 0.7259, 0.7652], ["La", 0.4602, 0.1694, 0.4723], ["La", 0.132, 0.8229, 0.5078], ["N", 0.2477, 0.9309, 0.7885], ["La", 0.8697, 0.9461, 0.5604], ["N", 0.0334, 0.5272, 0.5144], ["O", 0.6531, 0.2734, 0.5334], ["La", 0.29, 0.4003, 0.6548], ["O", 0.4135, 0.8365, 0.8881], ["O", 0.5149, 0.786, 0.7803], ["La", 0.2265, 0.0343, 0.6276], ["Be", 0.3584, 0.2987, 0.8611], ["La", 0.1745, 0.329, 0.7924], ["O", 0.9174, 0.9711, 0.3588], ["O", 0.4671, 0.5525, 0.3181], ["Be", 0.9259, 0.6554, 0.3803], ["La", 0.533, 0.6235, 0.5465], ["La", 0.3103, 0.9747, 0.8761], ["O", 0.318, 0.0298, 0.3394], ["N", 0.9768, 0.5575, 0.3513], ["O", 0.3086, 0.7911, 0.3719], ["O", 0.4237, 0.44, 0.8296], ["N", 0.2199, 0.5477, 0.8272], ["Be", 0.5642, 0.9569, 0.8749], ["N", 0.4564, 0.0978, 0.664], ["La", 0.9574, 0.0332, 0.8837], ["La", 0.4429, 0.8014, 0.4534], ["O", 0.474, 0.27, 0.2824], ["Be", 0.2077, 0.5774, 0.5236], ["O", 0.751, 0.2022, 0.3183], ["N", 0.3851, 0.9195, 0.2558], ["O", 0.4526, 0.234, 0.8649], ["O", 0.5058, 0.2854, 0.3853], ["O", 0.1459, 0.428, 0.3236], ["La", 0.5684, 0.3196, 0.6135], ["La", 0.7998, 0.5059, 0.4992], ["La", 0.7838, 0.1603, 0.4725], ["O", 0.7991, 0.365, 0.4322], ["La", 0.5919, 0.7386, 0.7037], ["O", 0.5496, 0.7203, 0.3968], ["La", 0.4134, 0.1531, 0.751], ["N", 0.932, 0.584, 0.8075], ["O", 0.0062, 0.9726, 0.492], ["O", 0.2227, 0.5039, 0.5809], ["Be", 0.646, 0.4936, 0.7128], ["La", 0.429, 0.4576, 0.4049], ["O", 0.7587, 0.6463, 0.7284], ["La", 0.1801, 0.2849, 0.5223], ["Be", 0.586, 0.2215, 0.8672], ["O", 0.691, 0.7124, 0.2238], ["O", 0.7677, 0.6875, 0.5704], ["O", 0.0489, 0.3439, 0.6792], ["Be", 0.5496, 0.7047, 0.3364], ["La", 0.9004, 0.6808, 0.644], ["O", 0.049, 0.872, 0.8776], ["O", 0.6145, 0.5522, 0.4715], ["N", 0.7913, 0.659, 0.3522], ["La", 0.9755, 0.1021, 0.6938], ["O", 0.9052, 0.217, 0.8928], ["N", 0.829, 0.1343, 0.5648], ["O", 0.3076, 0.5914, 0.2328], ["La", 0.5449, 0.0051, 0.3318], ["La", 0.5094, 0.778, 0.2217], ["La", 0.4576, 0.6626, 0.8607], ["La", 0.9078, 0.4409, 0.7281], ["O", 0.1953, 0.2083, 0.8646], ["Be", 0.3897, 0.2064, 0.3389], ["La", 0.2973, 0.3861, 0.2682], ["O", 0.5246, 0.7885, 0.616], ["O", 0.295, 0.5344, 0.477], ["O", 0.3053, 0.7506, 0.5307], ["La", 0.691, 0.5139, 0.8235], ["O", 0.6658, 0.8554, 0.4987], ["N", 0.7288, 0.995, 0.6957], ["O", 0.69, 0.9271, 0.8704], ["O", 0.05, 0.1471, 0.2542], ["O", 0.3026, 0.2551, 0.4607], ["O", 0.113, 0.802, 0.5988], ["O", 0.3136, 0.0542, 0.5441], ["La", 0.2708, 0.7132, 0.6249], ["O", 0.7517, 0.7411, 0.8441], ["O", 0.269, 0.2501, 0.3461], ["La", 0.6233, 0.0326, 0.6237], ["O", 0.9525, 0.0377, 0.792], ["O", 0.2484, 0.2232, 0.7191], ["La", 0.7809, 0.7863, 0.4262], ["N", 0.8055, 0.4311, 0.6385], ["H", 0.3596, 0.9157, 0.2169], ["H", 0.6947, 0.6513, 0.1976], ["H", 0.4642, 0.202, 0.2563], ["H", 0.0207, 0.1405, 0.218], ["H", 0.9833, 0.7838, 0.8933], ["H", 0.7261, 0.8154, 0.8513], ["H", 0.7035, 0.3861, 0.9222], ["H", 0.8118, 0.1815, 0.906]]}, "structure_after_r2scan": {"lattice_angstrom": [[10.97, 0.0, 0.0], [-5.485, 9.5, 0.0], [0.0, 0.0, 25.467]], "sites_fractional": [["W", 0.1559, 0.6208, 0.0621], ["S", 0.8238, 0.2893, 0.0003], ["S", 0.8252, 0.291, 0.1236], ["W", 0.3257, 0.9595, 0.0624], ["S", 0.9907, 0.6223, 0.9996], ["S", 0.9905, 0.6244, 0.1231], ["W", 0.1591, 0.1243, 0.0623], ["S", 0.8263, 0.792, 0.9983], ["S", 0.8275, 0.7916, 0.1223], ["W", 0.3194, 0.4541, 0.0609], ["S", 0.9925, 0.124, 0.001], ["S", 0.9901, 0.1236, 0.1227], ["W", 0.4897, 0.7908, 0.0611], ["S", 0.1559, 0.457, 0.9986], ["S", 0.1556, 0.4548, 0.1232], ["W", 0.4899, 0.2889, 0.0624], ["S", 0.1601, 0.9593, 0.0001], ["S", 0.1568, 0.9563, 0.1236], ["W", 0.662, 0.6273, 0.0607], ["S", 0.3245, 0.2893, 0.0001], ["S", 0.3239, 0.2915, 0.124], ["W", 0.825, 0.9554, 0.0612], ["S", 0.4898, 0.6235, 0.9997], ["S", 0.4904, 0.6206, 0.1208], ["W", 0.6561, 0.1252, 0.0622], ["S", 0.3211, 0.7898, 0.0013], ["S", 0.3228, 0.7896, 0.123], ["W", 0.8243, 0.4565, 0.0618], ["S", 0.491, 0.1245, 1.0], ["S", 0.491, 0.1246, 0.1246], ["W", 0.9911, 0.7913, 0.0607], ["S", 0.6558, 0.4563, 0.0011], ["S", 0.6581, 0.4591, 0.1232], ["W", 0.9916, 0.2917, 0.0612], ["S", 0.6569, 0.9588, 0.0008], ["S", 0.6583, 0.9575, 0.1228], ["O", 0.4087, 0.4061, 0.5714], ["O", 0.6398, 0.385, 0.7457], ["La", 0.055, 0.49, 0.4199], ["N", 0.9989, 0.2493, 0.4288], ["La", 0.1606, 0.6586, 0.2905], ["La", 0.0038, 0.4643, 0.8648], ["O", 0.3658, 0.6598, 0.6857], ["La", 0.7489, 0.0547, 0.7991], ["La", 0.9356, 0.2096, 0.3319], ["O", 0.2558, 0.9729, 0.4314], ["La", 0.0081, 0.813, 0.7742], ["O", 0.9389, 0.2991, 0.7901], ["La", 0.1165, 0.0986, 0.4096], ["La", 0.9749, 0.3974, 0.5932], ["O", 0.5477, 0.5061, 0.6714], ["La", 0.8944, 0.8526, 0.2837], ["N", 0.626, 0.0988, 0.8659], ["O", 0.6157, 0.8763, 0.3026], ["Be", 0.2548, 0.9524, 0.2788], ["O", 0.0995, 0.8482, 0.2707], ["La", 0.7206, 0.4197, 0.3419], ["O", 0.1238, 0.2029, 0.6091], ["O", 0.9441, 0.7191, 0.4396], ["O", 0.9766, 0.927, 0.6644], ["O", 0.7484, 0.3841, 0.8955], ["Be", 0.2724, 0.9287, 0.3769], ["O", 0.5662, 0.0571, 0.4214], ["O", 0.0735, 0.6836, 0.7052], ["La", 0.2758, 0.7212, 0.7602], ["La", 0.4587, 0.1894, 0.4671], ["La", 0.1294, 0.8401, 0.5046], ["N", 0.2807, 0.9381, 0.7856], ["La", 0.8599, 0.9572, 0.5637], ["N", 0.0396, 0.5425, 0.5107], ["O", 0.6469, 0.2833, 0.529], ["La", 0.2995, 0.4285, 0.6563], ["O", 0.4402, 0.8423, 0.9003], ["O", 0.531, 0.786, 0.7808], ["La", 0.2197, 0.0525, 0.62], ["Be", 0.3795, 0.2855, 0.8662], ["La", 0.1715, 0.3067, 0.8082], ["O", 0.9126, 0.9853, 0.3585], ["O", 0.4506, 0.5954, 0.3045], ["Be", 0.9265, 0.6768, 0.3805], ["La", 0.5316, 0.6399, 0.5417], ["La", 0.3416, 0.9824, 0.8728], ["O", 0.3055, 0.0428, 0.3319], ["N", 0.9748, 0.581, 0.3498], ["O", 0.3063, 0.8107, 0.3653], ["O", 0.4254, 0.4332, 0.8441], ["N", 0.2291, 0.5498, 0.8276], ["Be", 0.5982, 0.9558, 0.8922], ["N", 0.4457, 0.1135, 0.6582], ["La", 0.9725, 0.9965, 0.8866], ["La", 0.4424, 0.8243, 0.4454], ["O", 0.4615, 0.2895, 0.2771], ["Be", 0.217, 0.6001, 0.519], ["O", 0.7454, 0.2302, 0.3099], ["N", 0.3739, 0.9198, 0.2508], ["O", 0.4909, 0.2411, 0.8599], ["O", 0.4942, 0.2962, 0.3794], ["O", 0.1273, 0.4326, 0.3197], ["La", 0.5697, 0.3395, 0.6095], ["La", 0.7964, 0.5188, 0.4985], ["La", 0.7781, 0.1701, 0.4747], ["O", 0.7952, 0.379, 0.4287], ["La", 0.6188, 0.7715, 0.6992], ["O", 0.5469, 0.7292, 0.3929], ["La", 0.4126, 0.167, 0.7446], ["N", 0.9331, 0.5801, 0.8096], ["O", 0.0075, 0.9916, 0.4958], ["O", 0.2455, 0.5418, 0.5779], ["Be", 0.6524, 0.5109, 0.7122], ["La", 0.4175, 0.4731, 0.4015], ["O", 0.7708, 0.66, 0.7285], ["La", 0.1813, 0.3042, 0.5232], ["Be", 0.6226, 0.2338, 0.8766], ["O", 0.6891, 0.7157, 0.2261], ["O", 0.7657, 0.6908, 0.5644], ["O", 0.059, 0.3766, 0.6792], ["Be", 0.5474, 0.7338, 0.3329], ["La", 0.9046, 0.6911, 0.6408], ["O", 0.0792, 0.8488, 0.8787], ["O", 0.609, 0.5603, 0.4652], ["N", 0.7978, 0.6783, 0.3483], ["La", 0.987, 0.1314, 0.6961], ["O", 0.9646, 0.2167, 0.8914], ["N", 0.8421, 0.1591, 0.5652], ["O", 0.2756, 0.5851, 0.2234], ["La", 0.5362, 0.0334, 0.324], ["La", 0.4948, 0.7618, 0.2271], ["La", 0.4613, 0.664, 0.8602], ["La", 0.9026, 0.4388, 0.7277], ["O", 0.2224, 0.1717, 0.8715], ["Be", 0.3772, 0.2201, 0.3334], ["La", 0.2719, 0.3894, 0.2654], ["O", 0.5697, 0.8339, 0.6093], ["O", 0.2983, 0.554, 0.4722], ["O", 0.3129, 0.7746, 0.5236], ["La", 0.6921, 0.5087, 0.8249], ["O", 0.6706, 0.8807, 0.4918], ["N", 0.7389, 0.0308, 0.7007], ["O", 0.7107, 0.9102, 0.8804], ["O", 0.0283, 0.1461, 0.2543], ["O", 0.3018, 0.2787, 0.4584], ["O", 0.1229, 0.8138, 0.5969], ["O", 0.3051, 0.073, 0.538], ["La", 0.3075, 0.7619, 0.6165], ["O", 0.7947, 0.7469, 0.8471], ["O", 0.2598, 0.2667, 0.3432], ["La", 0.6463, 0.077, 0.6275], ["O", 0.9703, 0.0359, 0.7962], ["O", 0.2479, 0.2488, 0.726], ["La", 0.776, 0.8003, 0.4255], ["N", 0.8081, 0.4369, 0.636], ["H", 0.3368, 0.8972, 0.2131], ["H", 0.684, 0.6344, 0.2101], ["H", 0.4546, 0.23, 0.2481], ["H", 0.9928, 0.1421, 0.2192], ["H", 0.0109, 0.7492, 0.8765], ["H", 0.7441, 0.7994, 0.8554], ["H", 0.7269, 0.4125, 0.9285], ["H", 0.8638, 0.1816, 0.8958]]}, "definitions": "The barrier for holes is the channel's valence edge less the insulator's, and that for electrons is the insulator's conduction edge less the channel's. By our own rule, the glass's valence edge passes over one filled level for every 20 anions, which in oxides usually puts it 0.2 to 0.7 eV under the highest, and with nitrogen can put it further. Its conduction edge passes over up to as many empty levels that are spread over fewer than ten atoms.", "notes_on_the_results": {"why_null": "Most of this design's stacks have no gap, so charge can cross their interfaces and pin the line-up. The mean barriers are left null, as are those of each stack with no gap."}, "run_times": ["r²SCAN and HSE06 on the channel in our DFT code, 2 runs (3 to 12 atoms): 22 to 28 s each on 16 vCPUs (AMD EPYC, Intel Xeon).", "melt, quench and vibrations of the glass with PET-MAD, 6 runs (100 atoms): 1,671 to 2,107 s each on 4 vCPUs (AMD EPYC).", "r²SCAN relaxation of the glass in our DFT code, 6 runs (100 atoms): 109 to 633 s each on 16 vCPUs (AMD EPYC).", "levels of the glass in our DFT code, once with HSE06 and twice with dielectric-dependent PBE0, 6 runs (100 atoms): 277 to 577 s each on 16 vCPUs (AMD EPYC).", "melt and quench of the film with PET-MAD, 16 runs (123 atoms): 926 to 7,064 s each on 4 vCPUs (AMD EPYC, Intel Xeon).", "relaxation of the sheet on the film with PET-MAD and D3, 16 runs (159 atoms): 321 to 2,666 s each on 4 vCPUs (AMD EPYC, Intel Xeon).", "r²SCAN+rVV10 relaxation of the stack in our DFT code, 16 runs (159 atoms): 98 to 328 s each on 16 vCPUs (AMD EPYC, Intel Xeon)."]}